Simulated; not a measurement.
{"formula": "CrPt8Ga2", "space_group": "C2/m", "property": "electric field gradients and quadrupole couplings", "method": {"name": "r²SCAN", "program": "dft", "known_error": "These runs use the DFT code's usual PAW data, as the ground state did."}, "notes": ["The gradients are for atoms at rest. Vzz is the tensor's principal value of largest size. A coupling is the size of eQVzz/h, for the isotope's tabulated quadrupole moment Q (Stone, IAEA, INDC(NDS)-0833, 2021). A site's number counts its element's sites in the structure's order.", "Spin–orbit coupling is left out, which can move the gradients at and beside Pt. In our tests it moved some heavy elements' by next to nothing, and Bi's in Bi₂Se₃ by over half.", "The gradients are those of the magnetic state, whose order, uneven filling of the orbitals or slight distortion can give a site a gradient or an asymmetry that the structure's symmetry forbids. Where it makes a site's atoms differ, the largest is given. An NQR line leaves out the hyperfine field of that order, which would split it.", "The remaining notes are on the crystal's structure and ground state.", "r²SCAN puts the magnetic metals Cr, Fe and Co too low in energy beside many of their compounds, so one that has been made can seem unstable, most of all where that element is among its competing phases.", "A non-collinear magnetic order, of which none was calculated, may be lower.", "r²SCAN can give a metal moments that are too large, or that the real one lacks, and can choose the wrong order."], "caution": "Some of these results are doubtful; see the notes after them.", "values": {"sites": {"Cr": {"Vzz_1e21_V_per_m2": 0.25, "asymmetry": 0.49, "isotope": "53Cr", "quadrupole_coupling_size_MHz": 0.908, "highest_NQR_line_MHz": 0.472}, "Pt1": {"Vzz_1e21_V_per_m2": 7.89, "asymmetry": 0.18, "Vzz_axis": "at 50° to its shortest bond (to Ga)"}, "Pt2": {"Vzz_1e21_V_per_m2": 3.3, "asymmetry": 0.66, "Vzz_axis": "at 47° to its shortest bond (to Ga)"}, "Pt3": {"Vzz_1e21_V_per_m2": 11.6, "asymmetry": 0.89, "Vzz_axis": "at 46° to its shortest bond (to Ga)"}, "Pt4": {"Vzz_1e21_V_per_m2": 5.68, "asymmetry": 0.11, "Vzz_axis": "at 48° to its shortest bond (to Ga)"}, "Ga": {"Vzz_1e21_V_per_m2": -5.5, "asymmetry": 0.45, "isotope": "69Ga", "quadrupole_coupling_size_MHz": 22.7, "highest_NQR_line_MHz": 11.7}}}, "structure": {"cell": {"a": 14.031, "b": 3.979, "c": 6.262, "beta": 109.17}, "sites": [["Cr", "2a", 0, 0, 0], ["Pt", "4i", 0.0973, 0, 0.4602], ["Pt", "4i", 0.1769, 0, 0.9332], ["Pt", "4i", 0.3514, 0, 0.7839], ["Pt", "4i", 0.4562, 0, 0.2686], ["Ga", "4i", 0.2826, 0, 0.3456]], "relaxed_in": "r²SCAN", "starting_structure": "a calculated one from the Alexandria database"}, "ground_state": {"method": "r²SCAN", "program": "dft", "energy_above_hull_meV_per_atom": 83, "magnetic_order": "antiferromagnetic"}, "notes_on_the_results": {"notes": ["By Löwdin's projections in the DFT code, Pt1's d orbitals hold 9.03 electrons, and dxy + dx²−y² − (dxz + dyz)/2 − dz² is −0.05, with z along the axis of Vzz; Pt3's d orbitals hold 9.03 electrons, and dxy + dx²−y² − (dxz + dyz)/2 − dz² is −0.06, with z along the axis of Vzz; Pt4's d orbitals hold 9.00 electrons, and dxy + dx²−y² − (dxz + dyz)/2 − dz² is 0.00, with z along the axis of Vzz. These counts move charge from anions to cations, so they compare only between sites with like neighbours, and to about 0.03 electron. A positive imbalance makes Vzz more positive, but uneven p orbitals, which aren't counted, often outweigh it.", "The gradient at Pt1, Pt2, Pt3 and Pt4 is what is left of large parts that cancel.", "At Cr and Ga, a coarser mesh of k-points may change the gradient by up to a quarter, or by 0.04 × 10²¹ V/m² where it is small.", "We haven't compared a gradient at Pt1, Pt2, Pt3 and Pt4 with measurement, so the known error doesn't cover it.", "Where the asymmetry is near 1, Vzz's sign and axis say little."]}, "run_times": {"this_property": ["r²SCAN single point with electric field gradients (22 atoms, 576 k-points, spin-polarised): 3.0 min on 16 vCPUs (Intel Xeon).", "r²SCAN single point with electric field gradients on a coarser k-mesh as a check (22 atoms, 320 k-points, spin-polarised): 4.1 min on 16 vCPUs (Intel Xeon).", "r²SCAN single point (22 atoms, 320 k-points, spin-polarised): 1.8 min on 16 vCPUs (AMD EPYC).", "Together these used 2.4 vCPU-hours."]}}